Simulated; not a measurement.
{"material": "amorphous Si₄₇Al₂₅Zn₁₆La₁₂ oxide", "nominal_atomic_percent": {"Al": 9.42, "La": 4.52, "O": 62.34, "Si": 17.7, "Zn": 6.03}, "how_its_cells_were_made": "The learned potential PET-MAD-S 1.6 cooled 6 melts of about 100 atoms (starting temperature 3700 to 4300 K) at 81 to 95 K/ps, with its pressure corrected to DFT's, to 45% of their starting temperature, and then to 300 K in a few ps. VASP, in r²SCAN+rVV10 without spin, then relaxed each glass's atoms and volume at 0 K. Springs kept the hot anions from pairing. So fast a quench leaves more disorder than a real glass has, and the composition may really crystallise or unmix.", "cell": "Number 6 of 6. One cell's values scatter about the glass's.", "atoms_in_the_cell": {"Al": 10, "La": 4, "O": 63, "Si": 18, "Zn": 6}, "structure": {"method": "A learned potential's quench, last relaxed in r²SCAN+rVV10 by our DFT code.", "cubic_cell_side_angstrom": 11.062, "positions_angstrom": {"Al": [[5.11, 7.86, 8.47], [1.5, 3.82, 10.5], [4.08, 2.39, 5.99], [9.26, 6.31, 0.15], [0.32, 7.71, 1.83], [7.22, 8.54, 3.74], [2.65, 6.32, 0.73], [4.63, 8.88, 0.48], [0.55, 7.31, 4.86], [8.85, 2.27, 4.6]], "La": [[2.46, 5.45, 7.94], [11.06, 10.43, 3.65], [9.72, 4.94, 8.1], [7.0, 0.3, 9.57]], "O": [[4.24, 8.69, 9.81], [4.23, 1.01, 2.69], [3.1, 3.24, 1.98], [2.27, 2.29, 10.15], [10.49, 6.79, 7.1], [6.06, 9.19, 7.84], [3.54, 10.02, 1.19], [6.29, 9.46, 0.38], [7.64, 4.58, 2.71], [2.03, 5.63, 2.2], [1.26, 3.64, 3.79], [11.01, 1.05, 7.64], [2.78, 10.22, 3.82], [1.92, 7.03, 5.93], [4.15, 3.09, 4.4], [10.4, 6.76, 9.94], [7.06, 9.37, 5.25], [5.93, 6.52, 9.19], [4.05, 7.3, 1.38], [2.58, 5.21, 10.49], [7.95, 7.38, 0.44], [0.61, 4.08, 8.98], [7.07, 4.6, 7.79], [0.24, 3.96, 6.32], [10.89, 5.78, 4.44], [4.86, 0.85, 9.36], [6.44, 4.13, 10.33], [10.62, 0.59, 0.09], [8.71, 9.89, 10.96], [7.82, 10.93, 7.37], [9.76, 0.83, 4.93], [6.69, 4.63, 5.2], [0.1, 9.27, 10.04], [10.18, 6.42, 1.66], [5.36, 5.77, 3.13], [4.25, 7.04, 7.07], [5.62, 3.1, 2.13], [8.19, 2.36, 9.38], [8.31, 2.83, 6.25], [2.89, 2.92, 7.19], [7.61, 2.01, 3.46], [1.35, 10.7, 5.84], [7.9, 2.67, 0.9], [10.7, 9.33, 1.49], [8.14, 9.21, 2.42], [1.38, 7.52, 0.4], [3.84, 0.7, 5.79], [7.71, 6.78, 3.97], [3.51, 9.23, 6.12], [5.67, 2.62, 6.68], [8.93, 4.71, 10.52], [0.94, 8.11, 3.37], [5.68, 8.42, 2.93], [4.49, 4.34, 8.64], [2.04, 10.7, 8.39], [9.77, 3.64, 4.08], [0.76, 3.59, 1.04], [1.71, 7.41, 8.84], [10.33, 8.51, 5.22], [3.77, 7.33, 4.28], [10.75, 9.54, 7.51], [1.62, 0.55, 2.11], [8.44, 8.36, 7.22]], "Si": [[3.41, 7.66, 5.82], [7.19, 3.01, 2.3], [4.27, 2.62, 2.89], [6.77, 5.46, 3.83], [2.94, 10.55, 5.4], [7.29, 9.47, 6.83], [9.99, 8.29, 6.81], [7.75, 8.92, 0.87], [3.09, 10.99, 2.38], [0.8, 10.72, 7.44], [0.65, 7.75, 9.94], [5.93, 4.94, 9.01], [7.9, 3.44, 10.52], [4.65, 7.21, 2.95], [6.88, 3.61, 6.48], [1.73, 4.04, 2.28], [10.34, 10.11, 0.1], [0.08, 4.2, 4.74]], "Zn": [[1.26, 1.33, 0.38], [1.07, 2.58, 7.64], [3.67, 10.45, 9.17], [9.28, 0.92, 6.85], [9.37, 5.64, 3.18], [3.87, 2.46, 9.0]]}}, "density": {"method": "The volume that VASP's r²SCAN+rVV10 gave after the learned potential's quench.", "known_error": "It was 4% from the measured density (root mean square) in 45 oxide glasses and dense films.", "g_per_cm3": 3.35}, "thermal_conductivity": {"method": "Calculated by the harmonic theory of Allen and Feldman, in r²SCAN+rVV10 without spin, by our plane-wave PAW DFT code. That relaxed the cell's atoms again at its volume, to 0.003 eV/Å, and found its force constants by perturbation theory, at 500 eV and Γ. They were interpolated to 4×4×4 wavevectors, with the long-ranged forces of the Born charges. A mode's diffusivity sums its couplings to the others by the heat flux, and we gave that sum's delta function a Gaussian's standard deviation of 1.4 meV, which is four spacings of the lower half of the modes. The modes have Bose–Einstein statistics, and the structure is frozen at every temperature. Anharmonicity, the long free paths of sound waves, any electrons' heat and a film's interfaces are left out.", "known_error": "It usually reads low, and it failed its check on films. For about 55 bulk oxide glasses at room temperature, it gave a median 0.8 of the measured value, and 0.65 to 1.1 for eight in ten. About a quarter of those were measured as diffusivities, which we multiplied by our own heat capacities. For 19 oxide and nitride films the median was 0.8 too, but that range was 0.5 to 1.6, and it predicted the changes between one laboratory's films no better than assuming none. In–Zn and In–Ga–Zn oxides read 0.45 to 0.75, and no oxide of Hf or Zr could be checked. Other temperatures are nearly unchecked, and the cold values can be much lower still, as Si₃N₄'s was at 100 K.", "at_300_k_w_per_m_k": 0.734, "along_x_y_and_z_at_300_k_w_per_m_k": [0.781, 0.657, 0.765], "by_temperature_w_per_m_k": {"100 K": 0.382, "150 K": 0.518, "200 K": 0.613, "250 K": 0.683, "300 K": 0.734, "400 K": 0.804, "500 K": 0.847, "600 K": 0.874}}, "dielectric_response": {"method": "Perturbation theory in r²SCAN+rVV10 by our DFT code, on a shifted 2×2×2 mesh, with the ions' part from the harmonic modes at Γ. One soft mode can dominate that part in a cell.", "known_error": "These weren't themselves checked against measurements. In 356 oxide cells both constants were a median 2% above those of a method in VASP, whose static constant erred by about 25% against measured oxides. That one was 1.6 to 1.8 times too high for five of nine films with much La or Zr, and only 0.4 to 0.6 of the four highest measured constants, those of Nb₂O₅, SrTa₂O₆, LaLuO₃ and a bismuth borate.", "electronic_dielectric_constant": 2.7, "static_dielectric_constant": 7.41, "mean_born_charges_e": {"Al": 2.68, "La": 3.9, "O": -1.78, "Si": 3.19, "Zn": 2.04}}, "run_times": ["r²SCAN+rVV10 relaxation, perturbation theory with a field and Allen–Feldman sums in our DFT code (101 atoms): 477 s on 16 vCPUs (AMD EPYC)."]}